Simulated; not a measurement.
{"formula": "NaLiMn2F6", "space_group": "R3", "property": "band gap", "method": {"name": "HSE06, without phonons or spin–orbit coupling", "program": "dft"}, "notes": ["The least direct gap is taken within one spin.", "HSE06's band edges were sought on its k-mesh, at points where the ground state's bands lie at or near their edges, and where its own levels pointed to a narrower gap. So a place that symmetry doesn't fix is usually taken from those bands, and is only rough.", "Excitations within a partly filled d shell can absorb light far below this gap.", "Coordinates of k are in the reciprocal axes of the conventional cell.", "The remaining notes are on the crystal's structure and ground state.", "r²SCAN+U can choose the wrong magnetic order, or give one to a crystal that really has none."], "values": {"band_gap_eV": 5.28, "gap_type": "between opposite spins", "valence_top_at": "near k = (0, 0, 1)", "conduction_bottom_at": "Γ", "least_direct_gap_eV": 5.36, "least_direct_gap_at": "Γ", "sizes_of_the_largest_moments_within_atomic_spheres_μB": {"Mn": 4.26}}, "structure": {"cell": {"a": 5.395, "c": 14.37}, "sites": [["Na", "3a", 0, 0, 0], ["Li", "3a", 0, 0, 0.4913], ["Mn", "3a", 0, 0, 0.2847], ["Mn", "3a", 0, 0, 0.7893], ["F", "9b", -0.0041, 0.3117, 0.8845], ["F", "9b", 0.0254, 0.7252, 0.3894]], "relaxed_in": "r²SCAN+U (U = 1.7 eV on Mn)", "starting_structure": "a calculated one from the Alexandria database"}, "ground_state": {"method": "r²SCAN+U", "program": "dft", "energy_above_hull_meV_per_atom": 22, "band_gap_eV": 4.13, "magnetic_order": "ferrimagnetic"}, "notes_on_the_results": {"notes": ["The valence top is in the spin of the negative moments, and the conduction bottom in the other.", "The remaining notes are on the crystal's structure and ground state.", "Its opposed Mn moments are equal, as in an antiferromagnet, and it counts as ferrimagnetic only because no symmetry relates their sites."], "on_the_method": {"known_error": "We have no test on such salts of divalent manganese, and in our tests on ten ionic halides without moments, to which it gave 4 to 6 eV, HSE06 was 1.1 to 2.6 eV narrower than the measured band gap."}}, "run_times": {"this_property": ["HSE06 single point with band energies (10 atoms, 50 k-points, bands at 4 k-points, spin-polarised): 34 s on 16 vCPUs (Intel Xeon)."]}}